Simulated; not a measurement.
{"formula": "K5ScO4", "space_group": "Pmmn", "property": "lattice thermal conductivity", "of": {"temperature_K": 600}, "method": {"name": "the phonons' Boltzmann equation with three-phonon, four-phonon and isotope scattering, and wave-like tunnelling between branches, on forces from r²SCAN", "program": "The DFT code, phono3py 4.13 and FourPhonon 1.3, with our own scripts for the force constants", "known_error": "In our tests near 300 K, some in PBEsol, crystals that were too anharmonic for this method or had imaginary modes came out at 0.3 to 4 times the measured value."}, "notes": ["The crystal is taken as perfectly ordered, and any mixing of its elements on one kind of site, as in a solid solution, would usually lower the conductivity, and greatly if their masses differ widely.", "An element's sites are numbered in the order in which the structure lists them.", "Wavevectors q are in the reciprocal axes of the conventional cell.", "The remaining notes are on the crystal's structure and ground state.", "The gap in r²SCAN is typically 20 to 30% too narrow, by our tests."], "caution": "Some of these results are doubtful; see the notes after them.", "values": {"conductivity_W_per_m_K": null}, "structure": {"origin_choice": 2, "cell": {"a": 8.004, "b": 8.34, "c": 6.2}, "sites": [["K", "2a", 0.25, 0.25, 0.1679], ["K", "8g", 0.0147, 0.5604, 0.2605], ["Sc", "2b", 0.25, 0.75, 0.7857], ["O", "4e", 0.25, 0.546, 0.9602], ["O", "4f", 0.5372, 0.25, 0.3856]], "relaxed_in": "r²SCAN", "starting_structure": "a calculated one from the Alexandria database"}, "ground_state": {"method": "r²SCAN", "program": "dft", "energy_above_hull_meV_per_atom": 14, "magnetic_order": "none"}, "notes_on_the_results": {"notes": ["The conductivity isn't settled, since in displacements as large as thermal motion's at 600 K the cubic forces are 31.4% of the harmonic ones, and we trust force constants of the lattice at rest only up to 30%. The fitted force constants give no imaginary phonon.", "Its phonons' widths are on average 11.1% of their frequencies, where we trust this perturbation theory only up to 8%. The solution itself came to 1.18 W/(m K), as a mean over directions. That and the figures below may be far off, and count as no values. In our tests, crystals that were too anharmonic mostly came out at 0.4 to 0.9 times their measured conductivities, but CuI at 4 times. The force constants were fitted to the forces in 70 randomly displaced supercells, with Born charges found by perturbation theory with r²SCAN.", "By direction, the solution came to 1.33 W/(m K) along a, 1.25 along b and 0.97 along c.", "The heat capacity is 1.94 MJ/(m³ K). In displacements as large as classical thermal motion's, the cubic forces are 31% of the harmonic ones. The strongest bonds set that figure, which says little of a loosely held atom. Over all the modes, most of which carry little heat, the phonons' widths are on average 11.1% of their frequencies. Four-phonon collisions make 17% of the scattering of those that carry the heat.", "Half of the heat is carried by phonons below 47 cm⁻¹, and nine tenths below 153, in a spectrum that reaches 578 and whose widest gap runs from 363 to 483. Half is carried by free paths of over 6.0 nm, in modes that hold 1.1% of the heat capacity. Half is carried by phonons that are faster than 2.4 km/s, and half by those that live longer than 2.2 ps. These medians follow whichever modes still carry the heat, so more scattering can raise them.", "By frequency, in steps of 50 cm⁻¹ from zero, the shares of the heat are 56, 27, 6, 4, 1, 1 and 1%, with 4% above 350. By branch, counted from the lowest at each wavevector, the first 6 carry 24, 25, 19, 6, 2 and 2%, and the other 54 together 22%.", "These are the 8 modes with the largest shares of the heat on this mesh of 315 wavevectors, each with its number of equivalent wavevectors, its frequency, speed and lifetime, and their joint share: branch 3 at q = (0, 0, 1/9), ×2, 31 cm⁻¹, 5.1 km/s, 9.3 ps, 3.5%; branch 2 at q = (1/7, 0, 1/9), ×4, 21 cm⁻¹, 2.4 km/s, 22 ps, 3.4%; branch 3 at q = (1/7, 0, 0), ×2, 28 cm⁻¹, 4.6 km/s, 11 ps, 3.3%; branch 3 at q = (1/7, 0, 1/9), ×4, 38 cm⁻¹, 4.4 km/s, 4.8 ps, 2.4%; branch 2 at q = (1/7, 1/5, 1/9), ×8, 30 cm⁻¹, 2.8 km/s, 4.8 ps, 1.9%; branch 1 at q = (1/7, 1/5, 1/9), ×8, 27 cm⁻¹, 2.5 km/s, 5.4 ps, 1.7%; branch 3 at q = (0, 1/5, 0), ×2, 42 cm⁻¹, 5.1 km/s, 3.0 ps, 1.6%; branch 2 at q = (0, 1/5, 1/9), ×4, 29 cm⁻¹, 3.0 km/s, 5.5 ps, 1.5%. The modes nearest Γ also stand for the longer waves that the mesh misses, so their shares, and those of the lowest frequencies, depend on the mesh. The four-phonon rates are sampled at random, so the lifetime and share of a mode that is scattered mostly that way can be far off.", "It would be 13% higher without four-phonon scattering, the same with one isotope of each element, and 1% lower by relaxation times, which treat every collision as resisting the flow. Tunnelling between modes gives 40% of it, or 0.47 W/(m K), which is left out of the shares of the heat above. Our own correction for the longest sound waves, which phono3py's mesh samples poorly, gives 7% of the conductivity. In grains of 100 nm, whose walls scatter every phonon, it is 1.10 W/(m K), or 93% as much. That includes 0.47 W/(m K) of tunnelling, which was calculated again with the walls' scattering added to the modes' widths. Of the heat in those grains, tunnelling aside, half is carried below 49 cm⁻¹ and nine tenths below 164, and the lowest three branches carry 64%. With tunnelling, the conductivity within such a grain is 1.21 W/(m K) along a, 1.20 along b and 0.89 along c. Tunnelling isn't calculated again for the mean values without four-phonon scattering and with one isotope of each element, but is held at 0.47 W/(m K).", "By the fitted force constants, the lowest optical mode at Γ is 55 cm⁻¹, with 65% of its kinetic energy on K (54% on K2 and 11% on K1) and 28% on O (28% on O1); and the lowest mode of the waves that double the cell, at q = (0, 0, 1/2), is 22 cm⁻¹, moving the atoms mostly along a, with 67% of its kinetic energy on K (54% on K2 and 13% on K1), 20% on O (10% on O1) and 13% on Sc. Under 40 cm⁻¹ the fit can be off by tens of cm⁻¹, and can hide a weak instability. A mode can be low because its atoms are heavy, so these shares needn't show which atom is held most loosely.", "At 600 K its phonons are strongly damped. Heat then also shifts their frequencies, which is left out, and can change the value by a third or more.", "A separate calculation of its harmonic spectrum, by frozen waves, found no imaginary mode at its own wavevectors.", "The remaining notes are on the crystal's structure and ground state.", "The crystal lies 14 meV per atom above another structure of this formula, one built by analogy with a form of K₅FeO₄, in space group Pbca."]}, "run_times": {"this_property": ["Drawing of randomly displaced supercells: 2 s on 4 vCPUs (AMD EPYC).", "r²SCAN single point, 74 runs: from 6 s (80 atoms, 2 k-points) to 47 s (100 atoms, 2×2×2 k-mesh) on 16 vCPUs, summing to 20 min.", "r²SCAN DFPT permittivity and Born charges with their ground state (20 atoms, 48 k-points, further k-points of its own for the field's response): 29 s on 16 vCPUs (Intel Xeon).", "phono3py and FourPhonon, phonon Boltzmann transport with three-phonon scattering and randomly sampled four-phonon processes, after a fit of force constants to given forces (20 atoms, 315 three-phonon q-points): 5.6 min on 16 vCPUs (Intel Xeon).", "Together these used 6.9 vCPU-hours."]}}